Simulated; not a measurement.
{"formula": "MgNb3Fe8", "space_group": "R3m", "property": "magnetocrystalline anisotropy and orbital moments", "method": {"name": "r²SCAN with spin–orbit coupling, in the projected form, by second variation, summed by tetrahedra, without the spins' canting", "program": "dft", "known_error": "On 20 ferromagnetic metals in our tests, given their measured structures and orders, it had the measured easy direction for 16 and the anisotropy constant within a factor of two for 10, but another order can reverse its sign. r²SCAN has no unique form for spins that can tilt. On 60 random magnets with small cells, in the DFT code but with smearing, older PAW data and coarser k-meshes, the spin–orbit part in its multicollinear form, which we trust less, differed from the projected form's by a median of 21%, and had the other sign for 6."}, "notes": ["The anisotropy field is 2K/M, the magnetic hardness is √(K/μ₀M²), and the bound on the energy product is for a coercivity as large as that field.", "The anisotropy is for 0 K, and includes the dipolar energy. We haven't tested the orbital moments against measurements.", "An element's sites are numbered as they come in the structure.", "The remaining notes are on the crystal's structure and ground state.", "r²SCAN puts the magnetic metals Cr, Fe and Co too low in energy beside many of their compounds, so one that has been made can seem unstable, most of all where that element is among its competing phases.", "r²SCAN can give a metal moments that are too large, or that the real one lacks, and can choose the wrong order."], "structure": {"cell": {"a": 4.865, "c": 23.888}, "sites": [["Mg", "3a", 0, 0, 0], ["Nb", "3a", 0, 0, 0.1243], ["Nb", "3a", 0, 0, 0.5], ["Nb", "3a", 0, 0, 0.626], ["Fe", "3a", 0, 0, 0.313], ["Fe", "3a", 0, 0, 0.8129], ["Fe", "9b", 0.1658, 0.8342, 0.3962], ["Fe", "9b", 0.1668, 0.8332, 0.896]], "relaxed_in": "r²SCAN", "starting_structure": "a calculated one from the Alexandria database"}, "values": {"anisotropy_constant_MJ_per_m3": 0.16, "anisotropy_energy_meV_per_magnetic_atom": 0.021, "easy_axis": "c", "direction_is_clear_of_the_k_point_error": true, "anisotropy_field_T": 0.37, "magnetic_hardness_parameter": 0.4, "bound_on_the_energy_product_kJ_per_m3": 222, "spin_magnetisation_T": 1.13, "orbital_moments_μB": {"spins along c": {"Nb1": -0.003, "Nb2": 0.003, "Nb3": -0.021, "Fe1": 0.051, "Fe2": 0.045, "Fe3": 0.046, "Fe4": 0.045}, "spins along a": {"Nb1": -0.012, "Nb2": -0.005, "Nb3": -0.024, "Fe1": 0.048, "Fe2": 0.043, "Fe3": 0.048, "Fe4": 0.048}}}, "ground_state": {"method": "r²SCAN", "program": "dft", "energy_above_hull_meV_per_atom": 23, "magnetic_order": "ferrimagnetic"}, "notes_on_the_results": {"notes": ["Spin–orbit coupling is added to the collinear state by second variation. In r²SCAN the spin moments within atomic spheres are Mg −0.13, Nb1 −0.56, Nb2 −0.35, Nb3 −0.99, Fe1 2.32, Fe2 2.54, Fe3 2.44, Fe4 2.45 μB. The magnetic atoms are taken to be those of Fe1, Fe2, Fe3 and Fe4.", "The easy axis is c. Spins at right angles to it, along a, cost 0.0209 meV per magnetic atom more, so K = 0.164 MJ/m³, to within about 0.067 from the k-points and how they are summed.", "In meV per magnetic atom, the energy along a less that along c is made of +0.0126 from spin–orbit coupling in second variation with smearing, +0.0086 from removing the smearing and −0.0002 from the dipolar fields between the atoms (without a sample's shape). Half the change in each element's spin–orbit energy is Mg +0.0000, Nb +0.0060, Fe +0.0060. That splits what two elements cause together equally between them, and would add up to the first part if second order were exact. The shares leave out what removing the smearing adds, so they are at best a rough guide to which element causes the anisotropy.", "Orbital moments are means over a site's atoms, projected on orthogonalised (Löwdin) atomic orbitals, in second variation, and positive where parallel to the atom's spin.", "The dipolar part is summed over the spin density of the run without spin–orbit coupling. It leaves out each atom's field on itself, taking an atom to be all the points that lie nearest to it. With touching spheres as the atoms, it would be −0.0003 meV per magnetic atom, in place of −0.0002.", "In its projected form, r²SCAN sees the spin density only along the direction that is being tested, so a tilt of the spins away from that direction has no exchange field. Symmetry lets the spins cant when they lie along some of these directions. The projected form leaves out the energy of that canting, which can exceed the whole anisotropy, and reverse its sign.", "The finest k-mesh has 2,048 points. The directions' energies are summed on it by tetrahedra, which have no smearing but converge more slowly with the k-mesh. The density, the spin and orbital moments and the elements' shares have a Gaussian smearing of 0.1 eV. The PAW data and the cutoff, of 561 eV, are the defaults of the DFT code."]}, "run_times": {"this_property": ["r²SCAN single point (12 atoms, 256 k-points, spin-polarised): 88 s on 4 vCPUs (Intel Xeon).", "NumPy and SciPy, dipolar sum over the spin density: 12 s on 4 vCPUs (Intel Xeon).", "r²SCAN single point with force-theorem magnetic anisotropy, continued from the converged state (12 atoms, 256 k-points, 2,048-point k-mesh for the non-self-consistent bands, spin-polarised): 16 min on 4 vCPUs (Intel Xeon).", "Together these used 69 vCPU-minutes."]}}